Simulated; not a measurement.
{"material": "amorphous Sn₅₇Zn₂₇Mg₁₆ oxide", "nominal_atomic_percent": {"Mg": 6.23, "O": 61.09, "Sn": 22.18, "Zn": 10.51}, "how_its_cells_were_made": "The learned potential PET-MAD-S 1.6 cooled 6 melts of about 99 atoms (starting temperature 3300 to 3500 K) at 72 to 230 K/ps, with its pressure corrected to DFT's, to 45% of their starting temperature, and then to 300 K in a few ps. VASP, in r²SCAN+rVV10 without spin, then relaxed each glass's atoms and volume at 0 K. Springs kept the hot anions from pairing. So fast a quench leaves more disorder than a real glass has, and the composition may really crystallise or unmix.", "cell": "Number 4 of 6. One cell's values scatter about the glass's.", "atoms_in_the_cell": {"Mg": 6, "O": 61, "Sn": 22, "Zn": 11}, "structure": {"method": "A learned potential's quench, last relaxed in r²SCAN+rVV10 by our DFT code.", "cubic_cell_side_angstrom": 10.717, "positions_angstrom": {"Mg": [[3.62, 5.08, 4.06], [10.02, 8.89, 5.9], [9.24, 3.78, 10.63], [9.04, 2.06, 2.21], [6.08, 3.91, 5.45], [2.63, 6.3, 9.4]], "O": [[7.08, 10.03, 1.55], [0.77, 7.6, 5.57], [5.57, 7.58, 5.32], [9.9, 5.06, 6.18], [3.31, 7.61, 7.07], [2.53, 4.08, 2.59], [3.25, 6.93, 3.95], [4.9, 4.41, 0.61], [7.74, 0.39, 8.91], [1.8, 2.69, 7.98], [10.0, 2.44, 4.18], [0.2, 1.36, 9.74], [3.84, 8.43, 0.23], [4.17, 3.66, 8.75], [7.87, 0.8, 3.49], [6.8, 5.57, 7.78], [8.34, 2.05, 0.29], [7.14, 7.91, 10.17], [9.87, 5.39, 0.91], [6.69, 2.91, 8.85], [9.92, 1.55, 7.0], [4.56, 2.52, 6.17], [7.84, 2.88, 5.75], [9.89, 0.34, 1.61], [0.03, 3.04, 1.27], [1.63, 10.07, 0.78], [1.63, 1.45, 2.79], [2.66, 0.06, 8.84], [6.15, 8.71, 7.53], [8.17, 10.25, 6.32], [9.41, 4.02, 8.64], [10.02, 10.18, 4.35], [9.55, 6.61, 9.31], [4.63, 6.31, 9.07], [5.91, 2.15, 1.36], [1.7, 4.7, 10.35], [0.14, 4.78, 3.57], [1.83, 1.46, 5.31], [3.34, 9.99, 6.06], [8.83, 7.84, 7.17], [9.62, 8.2, 1.52], [5.49, 4.84, 3.48], [5.33, 10.68, 10.04], [7.45, 6.23, 2.05], [4.49, 1.92, 3.5], [7.73, 8.48, 4.02], [7.46, 4.9, 10.63], [9.53, 9.33, 9.64], [4.26, 10.31, 1.94], [5.57, 10.61, 4.65], [1.75, 6.94, 1.5], [1.92, 5.32, 7.69], [1.52, 7.89, 9.44], [8.04, 3.61, 2.81], [2.92, 1.76, 0.42], [0.61, 9.72, 7.24], [2.21, 4.25, 5.26], [7.53, 5.56, 4.99], [4.61, 5.16, 6.14], [5.29, 7.74, 2.39], [2.26, 9.27, 3.55]], "Sn": [[5.86, 0.55, 2.7], [9.02, 4.33, 4.46], [3.83, 0.97, 5.17], [3.31, 8.12, 2.22], [0.97, 5.03, 1.55], [0.93, 1.25, 0.94], [8.78, 5.8, 7.67], [3.24, 3.84, 7.0], [3.47, 10.45, 10.71], [6.59, 1.45, 10.21], [6.54, 4.36, 1.76], [2.62, 8.28, 5.27], [8.79, 9.68, 2.64], [7.81, 9.1, 8.63], [0.93, 0.86, 7.91], [8.9, 1.12, 5.29], [8.57, 6.8, 0.42], [5.16, 6.83, 7.21], [5.77, 4.67, 9.44], [6.64, 9.26, 5.6], [1.26, 3.02, 3.97], [6.47, 6.77, 3.69]], "Zn": [[9.3, 0.4, 10.29], [2.52, 9.04, 8.11], [10.62, 8.17, 8.53], [5.81, 8.67, 0.67], [0.69, 8.37, 0.51], [1.01, 5.76, 5.95], [3.88, 2.81, 1.8], [0.59, 4.23, 8.6], [1.11, 10.72, 3.92], [2.74, 3.12, 9.85], [8.37, 2.51, 7.83]]}}, "density": {"method": "The volume that VASP's r²SCAN+rVV10 gave after the learned potential's quench.", "known_error": "It was 4% from the measured density (root mean square) in 45 oxide glasses and dense films.", "g_per_cm3": 6.01}, "thermal_conductivity": {"method": "Calculated by the harmonic theory of Allen and Feldman, in r²SCAN+rVV10 without spin, by our plane-wave PAW DFT code. That relaxed the cell's atoms again at its volume, to 0.003 eV/Å, and found its force constants by perturbation theory, at 500 eV and Γ. They were interpolated to 4×4×4 wavevectors, with the long-ranged forces of the Born charges. A mode's diffusivity sums its couplings to the others by the heat flux, and we gave that sum's delta function a Gaussian's standard deviation of 1.1 meV, which is four spacings of the lower half of the modes. The modes have Bose–Einstein statistics, and the structure is frozen at every temperature. Anharmonicity, the long free paths of sound waves, any electrons' heat and a film's interfaces are left out.", "known_error": "It usually reads low, and it failed its check on films. For about 55 bulk oxide glasses at room temperature, it gave a median 0.8 of the measured value, and 0.65 to 1.1 for eight in ten. About a quarter of those were measured as diffusivities, which we multiplied by our own heat capacities. For 19 oxide and nitride films the median was 0.8 too, but that range was 0.5 to 1.6, and it predicted the changes between one laboratory's films no better than assuming none. In–Zn and In–Ga–Zn oxides read 0.45 to 0.75, and no oxide of Hf or Zr could be checked. Other temperatures are nearly unchecked, and the cold values can be much lower still, as Si₃N₄'s was at 100 K.", "at_300_k_w_per_m_k": 0.819, "along_x_y_and_z_at_300_k_w_per_m_k": [0.85, 0.791, 0.817], "by_temperature_w_per_m_k": {"100 K": 0.431, "150 K": 0.584, "200 K": 0.692, "250 K": 0.767, "300 K": 0.819, "400 K": 0.883, "500 K": 0.918, "600 K": 0.939}}, "dielectric_response": {"method": "Perturbation theory in r²SCAN+rVV10 by our DFT code, on a shifted 2×2×2 mesh, with the ions' part from the harmonic modes at Γ. One soft mode can dominate that part in a cell.", "known_error": "These weren't themselves checked against measurements. In 356 oxide cells both constants were a median 2% above those of a method in VASP, whose static constant erred by about 25% against measured oxides. That one was 1.6 to 1.8 times too high for five of nine films with much La or Zr, and only 0.4 to 0.6 of the four highest measured constants, those of Nb₂O₅, SrTa₂O₆, LaLuO₃ and a bismuth borate.", "electronic_dielectric_constant": 4.08, "static_dielectric_constant": 13.7, "mean_born_charges_e": {"Mg": 2.15, "O": -2.05, "Sn": 4.01, "Zn": 2.16}}, "notes_on_the_results": {"remarks": ["1 of the 6 melts showed Bragg peaks at first, and ended amorphous only when cooled again, faster."]}, "run_times": ["r²SCAN+rVV10 relaxation, perturbation theory with a field and Allen–Feldman sums in our DFT code (100 atoms): 676 s on 16 vCPUs (AMD EPYC)."]}